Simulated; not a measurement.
{"formula": "Bi2GeSe4", "space_group": "R-3m", "property": "lattice thermal conductivity", "of": {"temperature_K": 300}, "method": {"name": "the phonons' Boltzmann equation with three-phonon, four-phonon and isotope scattering, and wave-like tunnelling between branches, on forces from r²SCAN+rVV10", "program": "The DFT code, phono3py 4.13 and FourPhonon 1.3, with our own scripts for the force constants", "known_error": "In our tests near 300 K, some in PBEsol, crystals that were too anharmonic for this method or had imaginary modes came out at 0.3 to 4 times the measured value."}, "notes": ["The crystal is taken as perfectly ordered, and any mixing of its elements on one kind of site, as in a solid solution, would usually lower the conductivity, and greatly if their masses differ widely.", "An element's sites are numbered in the order in which the structure lists them.", "Wavevectors q are in the reciprocal axes of the conventional cell.", "The vibrations are calculated without spin–orbit coupling, which can shift them with such heavy atoms.", "The remaining notes are on the crystal's structure and ground state.", "The ground state's two gaps alone don't show whether spin–orbit coupling has inverted the bands.", "Without spin–orbit coupling, the gap in r²SCAN+rVV10 of a compound of Pb, Bi or Po can be far wider than the real one, as it is in PbTe and Bi₂Te₃.", "With spin–orbit coupling a gap in r²SCAN+rVV10 is usually too narrow, unless the bands are inverted, so it needn't be nearer the real one than the gap without."], "caution": "Some of these results are doubtful; see the notes after them.", "structure": {"cell": {"a": 4.092, "c": 39.115}, "sites": [["Bi", "6c", 0, 0, 0.4237], ["Ge", "3a", 0, 0, 0], ["Se", "6c", 0, 0, 0.1307], ["Se", "6c", 0, 0, 0.2935]], "relaxed_in": "r²SCAN+rVV10", "starting_structure": "a calculated one from the Alexandria database"}, "values": {"conductivity_W_per_m_K": null}, "ground_state": {"method": "r²SCAN+rVV10", "program": "dft", "energy_above_hull_meV_per_atom": 27, "magnetic_order": "none"}, "notes_on_the_results": {"notes": ["The conductivity isn't settled, since at 300 K the calculated widths of its phonons are on average 43.7% of their frequencies, counting none as over 100%, and we trust this perturbation theory only up to 8%. Without four-phonon scattering, whose calculated rates are unsure once they are so high, the mean width would be 20.7%. The fitted force constants give no imaginary phonon.", "Much of the heat would pass by tunnelling between modes, which this method overestimates in a crystal of weakly bound layers, chains or molecules. The solution itself came to 0.48 W/(m K), as a mean over directions. That and the figures below may be far off, and count as no values. In our tests, crystals that were too anharmonic mostly came out at 0.4 to 0.9 times their measured conductivities, but CuI at 4 times. The force constants were fitted to the forces in 114 randomly displaced supercells, with Born charges found by perturbation theory with r²SCAN.", "By direction, the solution came to 0.52 W/(m K) in the plane of a and b, and 0.40 along c. The lowest isn't settled, since much of it is tunnelling between modes, which this method overestimates across weakly bound layers or chains.", "The heat capacity is 1.50 MJ/(m³ K). In displacements as large as classical thermal motion's, the cubic forces are 21% of the harmonic ones. The strongest bonds set that figure, which says little of a loosely held atom. Over all the modes, most of which carry little heat, the phonons' widths are on average 43.7% of their frequencies, and would be 20.7% without four-phonon scattering. Four-phonon collisions make 29% of the scattering of those that carry the heat.", "Half of the heat is carried by phonons below 27 cm⁻¹, and nine tenths below 151, in a spectrum that reaches 186. Half is carried by free paths of over 1.3 nm, in modes that hold 0.63% of the heat capacity. Half is carried by phonons that are faster than 1.5 km/s, and half by those that live longer than 0.93 ps. These medians follow whichever modes still carry the heat, so more scattering can raise them.", "By frequency, in steps of 20 cm⁻¹ from zero, the shares of the heat are 40, 17, 11, 4, 4, 6, 4, 7 and 6%. By branch, counted from the lowest at each wavevector, the first 6 carry 3, 26, 29, 5, 3 and 2%, and the other 15 together 32%.", "These are the 8 modes with the largest shares of the heat on this mesh of 1,521 wavevectors, each with its number of equivalent wavevectors, its frequency, speed and lifetime, and their joint share: branch 3 at q = (0, 0, 1/3), ×2, 7 cm⁻¹, 2.5 km/s, 170 ps, 16.2%; branch 2 at q = (1/13, 0, 1/3), ×6, 14 cm⁻¹, 1.8 km/s, 10 ps, 4.4%; branch 2 at q = (1/13, 0, 0), ×6, 15 cm⁻¹, 2.0 km/s, 6.2 ps, 4.0%; branch 3 at q = (0, 0, 2/3), ×2, 14 cm⁻¹, 2.3 km/s, 35 ps, 3.5%; branch 2 at q = (1/13, 0, 2/3), ×6, 15 cm⁻¹, 1.4 km/s, 14 ps, 2.9%; branch 2 at q = (0, 1/13, 1/3), ×6, 16 cm⁻¹, 2.0 km/s, 4.1 ps, 2.2%; branch 2 at q = (1/13, 0, 1), ×6, 17 cm⁻¹, 1.4 km/s, 14 ps, 2.1%; branch 2 at q = (0, 1/13, 2/3), ×6, 17 cm⁻¹, 2.0 km/s, 4.1 ps, 1.7%. The modes nearest Γ also stand for the longer waves that the mesh misses, so their shares, and those of the lowest frequencies, depend on the mesh. The four-phonon rates are sampled at random, so the lifetime and share of a mode that is scattered mostly that way can be far off.", "It would be 22% higher without four-phonon scattering, the same with one isotope of each element, and the same by relaxation times, which treat every collision as resisting the flow. Tunnelling between modes gives 74% of it, or 0.35 W/(m K), which is left out of the shares of the heat above. In grains of 100 nm, whose walls scatter every phonon, it is 0.46 W/(m K), or 96% as much. Of the heat in those grains, tunnelling aside, half is carried below 43 cm⁻¹ and nine tenths below 155, and the lowest three branches carry 49%. Tunnelling isn't calculated again for the mean values without four-phonon scattering, with one isotope of each element and in grains, but is held at 0.35 W/(m K).", "By the fitted force constants, the lowest optical mode at Γ is 24 cm⁻¹, moving the atoms mostly perpendicular to c, with 58% of its kinetic energy on Ge and 38% on Se (25% on Se2 and 12% on Se1); and the lowest mode of the waves that double the cell, at q = (0, 0, 3/2), is 10 cm⁻¹, moving the atoms mostly perpendicular to c, with 56% of its kinetic energy on Bi, 28% on Ge and 15% on Se. Under 40 cm⁻¹ the fit can be off by tens of cm⁻¹, and can hide a weak instability.", "At 300 K its phonons are strongly damped. Heat then also shifts their frequencies, which is left out, and can change the value by a third or more.", "In its harmonic spectrum, by frozen waves, a mode at Γ or on the zone's boundary is too soft, beside the calculation's noise, to be sure of its frequency or that it's real."]}, "run_times": {"this_property": ["Drawing of randomly displaced supercells: 1 s on 4 vCPUs (Intel Xeon).", "r²SCAN+rVV10 single point, 116 runs: from 9 s (28 atoms, 12 k-points) to 31 s (35 atoms, 12 k-points) on 16 vCPUs (AMD EPYC), summing to 27 min.", "r²SCAN+rVV10 single point, 2 runs (28 atoms, 2×2×2 k-mesh): 23 to 25 s each on 4 vCPUs (AMD EPYC).", "r²SCAN DFPT permittivity and Born charges with their ground state (7 atoms, 256 k-points, 800-point k-mesh for the density and further k-points of its own for the field's response): 92 s on 16 vCPUs (AMD EPYC).", "phono3py and FourPhonon, phonon Boltzmann transport with three-phonon scattering and randomly sampled four-phonon processes, after a fit of force constants to given forces (7 atoms, 1,521 three-phonon q-points): 3.9 min on 16 vCPUs (AMD EPYC).", "Together these used 8.8 vCPU-hours."]}}